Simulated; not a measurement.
{"material": "amorphous SiO₂/largely crystalline HfO₂ with an oxide layer of 75% Ca and 25% Na", "family": "dipole layers between amorphous silica and largely crystalline hafnia", "design": {"dopant": "Ca", "codopant": "Na", "share": 25}, "added_cations_1e14_per_cm2": {"Ca": 5.44, "Na": 1.81}, "method": "Learned potentials made this structure. NEP89 quenched the two films, and PET-MAD relaxed them, and then, with every mass set to 25 u, melted the middle of the stack at 5000 K, held it at 3200 K for 4.5 ps, cooled it to 1400 K in 9 ps and then to 100 K, and relaxed it. r²SCAN at 500 eV (PAW, Γ point, dipole correction) then relaxed it for up to 12 steps, towards 0.12 eV/Å. Atoms tagged 0 stayed where the potentials put them, and those tagged 2 moved as one body. The undoped stacks' and crystalline oxides' values were calculated beforehand in the DFT code, with the same PAW files. A threshold shift is the vacuum step of a blank, which is the same stack with a layer of HfO₂, less this stack's.", "check_against_measurements": "This method missed its check: for six elements, differences between mean shifts were 0.32 V off, where 0.25 was allowed and predicting no change gives 0.44. That supports a large change's direction, and not its size. The other quantities are unchecked. No measured shift was compared for Ca. No measured shift was compared for Na.", "limits": "There is no silicon channel, gate metal or fixed charge, and the layer was put at the interface by hand. The potentials have no explicit long-range electrostatics. PET-MAD's energies favour large dipoles more than r²SCAN's do, so it probably exaggerates differences between layers. The slab's free faces can set its gap. The melt's height is fixed by an assumed volume for each oxide, which the added thickness mostly repeats.", "note": "This is one small glass. Its step scatters from glass to glass by 0.6 to 1.2 V, depending on the layer, so only the mean of many is a prediction. A state's shares are as the DFT code divides it among the atoms, and another division would give other shares.", "zero_of_the_shifts": "The blank only adds HfO₂ to HfO₂, which should shift nothing, yet its vacuum step lies 0.26 ± 0.05 V from that of the stack with no layer, for an unknown cause. So the zero of these shifts is unsure by about that much, and those from the blank were mostly more negative than the measured ones.", "threshold_shift_of_all_cells_V": {"mean": -1.138, "standard_error": 0.086, "cells": 128, "mean_from_the_stack_with_no_layer": -0.874}, "r2SCAN": {"vacuum_step_hafnia_less_silica_eV": -0.632, "slab_gap_eV": 4.186, "highest_filled_state_shares": {"O": 0.93, "Si": 0.0, "Hf": 0.06, "Ca": 0.01, "Na": 0.01}, "lowest_empty_state_shares": {"O": 0.39, "Si": 0.0, "Hf": 0.6, "Ca": 0.0, "Na": 0.0}, "threshold_shift_V": -0.337, "largest_force_left_eV_per_angstrom": 0.106, "dopants": {"Ca": {"effective_coordination_number": 4.57, "oxygen_bond_angstrom": 2.314, "share_of_its_oxygens_on_Si": 0.82, "share_of_its_oxygens_on_Hf": 0.23}, "Na": {"effective_coordination_number": 4.86, "oxygen_bond_angstrom": 2.473, "share_of_its_oxygens_on_Si": 0.36, "share_of_its_oxygens_on_Hf": 0.82}}, "Si_O_Si_bridges": 41, "oxygens_on_one_Si": 15, "O_O_bonds": 0}, "structure_from_the_learned_potentials": {"cell_angstrom": [10.5, 10.5, 29.0], "elements": "O O O Si O O Si O O Si Si Si O O Si Si O Si O Si O Si Si Si O O Si O Si O O O Si Si O O Si O O Si O O Si O O O O O O O O O O Si O Si Si O O Si O O O O O O O O Si O O O O Hf Hf O O O O O O O O Hf Hf O O Hf O O O Hf O O O O Hf Hf O O O O Hf O Hf O O O Hf O Hf Hf O O O O O Hf Hf Hf O O O Hf Hf O O Hf O Hf O O O Hf O Hf O O O O Hf O Hf O Ca O Ca O Ca O Ca Na O O Na Ca O Ca O", "tags": "011011110011110001000010000011011101011110111101000011001110011110001010212112212221211212111111112222111222212212111221122122111222221121122211111111111111111", "positions_angstrom": [[9.99, 1.163, 5.651], [5.25, 9.358, 13.608], [6.85, 7.348, 14.748], [6.334, 0.602, 7.441], [10.364, 8.34, 9.615], [10.225, 2.232, 19.452], [8.55, 2.91, 11.489], [9.748, 9.508, 11.826], [8.33, 4.993, 8.143], [7.31, 4.896, 9.407], [10.466, 1.82, 9.591], [5.796, 9.476, 9.548], [8.234, 7.305, 12.152], [1.355, 5.045, 10.868], [10.016, 8.405, 8.031], [2.273, 7.023, 7.261], [2.165, 5.665, 6.363], [8.864, 3.99, 16.509], [5.89, 4.426, 8.727], [10.462, 2.546, 6.44], [2.137, 4.033, 8.432], [7.879, 7.685, 6.217], [4.231, 5.618, 11.972], [8.198, 4.75, 6.526], [9.816, 9.944, 7.531], [5.176, 10.099, 6.889], [4.969, 8.501, 7.111], [7.59, 0.715, 6.422], [3.916, 2.785, 13.024], [7.164, 6.446, 9.836], [8.616, 7.689, 7.655], [4.536, 1.633, 12.134], [1.017, 3.771, 11.912], [0.688, 4.092, 15.03], [2.608, 6.528, 8.786], [7.726, 4.108, 10.713], [9.007, 10.452, 6.206], [2.391, 2.868, 12.401], [3.846, 5.082, 10.483], [9.048, 8.53, 12.928], [9.663, 3.45, 15.202], [3.49, 7.952, 6.666], [6.949, 7.2, 11.211], [10.075, 7.875, 13.951], [0.546, 0.307, 9.78], [4.092, 2.418, 14.594], [8.546, 9.016, 5.454], [8.989, 1.931, 10.224], [6.987, 0.029, 8.806], [0.841, 7.789, 7.31], [8.214, 6.169, 5.684], [1.482, 3.083, 6.079], [6.546, 8.748, 10.817], [6.517, 8.891, 14.511], [6.249, 7.796, 6.373], [5.566, 3.624, 7.328], [2.429, 5.149, 9.648], [5.674, 6.487, 11.968], [1.045, 2.623, 10.487], [2.477, 4.132, 6.847], [10.492, 2.224, 8.023], [7.616, 2.234, 12.546], [4.653, 10.305, 10.263], [1.888, 9.373, 11.352], [4.629, 4.288, 12.845], [5.664, 2.043, 7.641], [4.088, 3.887, 6.7], [4.992, 8.235, 8.7], [0.423, 9.446, 10.695], [6.736, 4.058, 6.28], [3.231, 6.651, 12.66], [9.41, 3.754, 6.096], [3.608, 0.414, 21.532], [9.307, 0.337, 19.413], [2.196, 5.671, 22.017], [2.514, 7.193, 17.925], [2.709, 9.252, 19.617], [8.816, 2.172, 23.497], [8.818, 9.168, 23.498], [2.399, 5.574, 19.909], [1.081, 0.421, 21.732], [6.332, 3.922, 21.732], [0.759, 9.172, 23.544], [3.654, 3.588, 16.167], [10.112, 0.42, 23.124], [10.134, 4.105, 17.624], [0.891, 5.51, 15.875], [2.197, 9.17, 22.018], [4.322, 5.23, 15.575], [8.817, 5.672, 23.499], [1.077, 4.547, 13.521], [8.978, 3.98, 19.47], [7.679, 2.312, 19.964], [7.886, 3.253, 17.594], [7.776, 5.611, 19.832], [6.434, 9.619, 15.953], [3.811, 7.215, 19.434], [6.428, 1.989, 18.431], [8.86, 7.415, 21.54], [3.567, 9.168, 23.49], [8.86, 0.416, 21.541], [0.758, 2.172, 23.545], [1.335, 9.013, 17.775], [5.217, 8.097, 18.447], [1.142, 5.708, 18.088], [6.333, 0.423, 21.732], [3.607, 3.918, 21.534], [1.079, 3.921, 21.729], [4.86, 7.421, 23.119], [10.498, 7.421, 17.657], [7.448, 9.172, 22.025], [2.195, 2.172, 22.017], [7.72, 9.166, 19.882], [6.006, 2.171, 23.545], [4.92, 5.538, 19.372], [0.234, 0.356, 17.794], [4.968, 2.215, 19.878], [4.86, 0.42, 23.118], [10.112, 3.92, 23.123], [1.173, 2.148, 17.964], [2.348, 2.167, 19.816], [1.082, 7.42, 21.731], [6.333, 7.422, 21.734], [3.859, 3.918, 19.457], [4.86, 3.92, 23.118], [6.007, 5.67, 23.546], [10.272, 5.678, 19.574], [6.714, 9.245, 17.933], [7.933, 7.657, 17.75], [7.447, 2.172, 22.024], [3.565, 2.169, 23.488], [3.567, 5.672, 23.489], [0.76, 5.67, 23.544], [10.112, 7.42, 23.123], [2.767, 0.954, 17.614], [9.086, 7.434, 19.391], [3.609, 7.416, 21.533], [5.312, 0.29, 18.257], [10.307, 9.086, 19.568], [8.857, 3.919, 21.541], [7.447, 5.672, 22.026], [6.006, 9.173, 23.545], [3.68, 0.594, 19.385], [7.878, 0.507, 18.016], [1.73, 7.137, 14.445], [1.912, 8.953, 15.956], [2.805, 1.079, 10.756], [1.606, 2.959, 15.796], [3.922, 8.659, 11.917], [2.451, 3.999, 17.909], [6.427, 0.484, 12.266], [6.401, 5.876, 17.772], [5.028, 3.266, 17.59], [7.989, 5.227, 16.023], [3.852, 10.374, 15.677], [8.997, 7.201, 15.819], [7.862, 9.458, 13.632], [6.235, 5.308, 14.428], [9.902, 3.543, 12.106]]}, "structure_after_r2SCAN": {"cell_angstrom": [10.5, 10.5, 29.0], "elements": "O O O Si O O Si O O Si Si Si O O Si Si O Si O Si O Si Si Si O O Si O Si O O O Si Si O O Si O O Si O O Si O O O O O O O O O O Si O Si Si O O Si O O O O O O O O Si O O O O Hf Hf O O O O O O O O Hf Hf O O Hf O O O Hf O O O O Hf Hf O O O O Hf O Hf O O O Hf O Hf Hf O O O O O Hf Hf Hf O O O Hf Hf O O Hf O Hf O O O Hf O Hf O O O O Hf O Hf O Ca O Ca O Ca O Ca Na O O Na Ca O Ca O", "tags": "011011110011110001000010000011011101011110111101000011001110011110001010212112212221211212111111112222111222212212111221122122111222221121122211111111111111111", "positions_angstrom": [[9.99, 1.163, 5.651], [5.15, 9.441, 13.497], [6.726, 7.462, 14.675], [6.334, 0.602, 7.441], [10.354, 8.352, 9.611], [10.056, 2.392, 19.323], [8.516, 2.912, 11.484], [9.681, 9.572, 11.776], [8.33, 4.993, 8.143], [7.31, 4.896, 9.407], [10.434, 1.84, 9.59], [5.782, 9.49, 9.535], [8.205, 7.346, 12.126], [1.291, 5.083, 10.814], [10.016, 8.405, 8.031], [2.273, 7.023, 7.261], [2.165, 5.665, 6.363], [8.713, 4.115, 16.392], [5.89, 4.426, 8.727], [10.462, 2.546, 6.44], [2.137, 4.033, 8.432], [7.879, 7.685, 6.217], [4.194, 5.631, 11.927], [8.198, 4.75, 6.526], [9.816, 9.944, 7.531], [5.176, 10.099, 6.889], [4.969, 8.501, 7.111], [7.59, 0.715, 6.422], [3.857, 2.836, 12.996], [7.157, 6.451, 9.82], [8.616, 7.689, 7.655], [4.475, 1.692, 12.096], [0.966, 3.822, 11.878], [0.548, 4.219, 14.933], [2.608, 6.528, 8.786], [7.722, 4.129, 10.716], [9.007, 10.452, 6.206], [2.338, 2.939, 12.378], [3.81, 5.045, 10.46], [8.973, 8.61, 12.884], [9.517, 3.599, 15.079], [3.49, 7.952, 6.666], [6.922, 7.211, 11.19], [10.004, 7.987, 13.917], [0.52, 0.334, 9.774], [3.987, 2.482, 14.566], [8.546, 9.016, 5.454], [8.952, 1.945, 10.207], [6.987, 0.029, 8.806], [0.841, 7.789, 7.31], [8.214, 6.169, 5.684], [1.482, 3.083, 6.079], [6.502, 8.756, 10.807], [6.403, 9.001, 14.426], [6.249, 7.796, 6.373], [5.566, 3.624, 7.328], [2.4, 5.15, 9.635], [5.643, 6.489, 11.927], [1.006, 2.657, 10.47], [2.477, 4.132, 6.847], [10.492, 2.224, 8.023], [7.559, 2.254, 12.526], [4.635, 10.341, 10.217], [1.843, 9.392, 11.34], [4.597, 4.32, 12.814], [5.664, 2.043, 7.641], [4.088, 3.887, 6.7], [4.992, 8.235, 8.7], [0.382, 9.476, 10.684], [6.736, 4.058, 6.28], [3.185, 6.678, 12.572], [9.41, 3.754, 6.096], [3.432, 0.569, 21.405], [9.139, 0.493, 19.289], [2.019, 5.825, 21.89], [2.361, 7.335, 17.794], [2.541, 9.402, 19.494], [8.64, 2.327, 23.369], [8.642, 9.323, 23.37], [2.227, 5.726, 19.781], [0.904, 0.576, 21.604], [6.155, 4.077, 21.605], [0.582, 9.326, 23.416], [3.487, 3.729, 16.065], [9.936, 0.575, 22.997], [9.966, 4.266, 17.507], [0.734, 5.642, 15.766], [2.02, 9.325, 21.89], [4.083, 5.377, 15.428], [8.641, 5.827, 23.372], [1.001, 4.651, 13.438], [8.804, 4.133, 19.351], [7.508, 2.46, 19.837], [7.74, 3.36, 17.459], [7.601, 5.755, 19.7], [6.289, 9.763, 15.842], [3.641, 7.373, 19.31], [6.263, 2.131, 18.302], [8.683, 7.57, 21.412], [3.39, 9.323, 23.363], [8.684, 0.571, 21.413], [0.582, 2.326, 23.417], [1.194, 9.171, 17.658], [5.052, 8.258, 18.348], [0.985, 5.858, 17.983], [6.156, 0.578, 21.604], [3.43, 4.073, 21.406], [0.902, 4.075, 21.602], [4.683, 7.575, 22.991], [10.349, 7.574, 17.552], [7.272, 9.326, 21.897], [2.018, 2.326, 21.889], [7.55, 9.323, 19.755], [5.83, 2.326, 23.418], [4.74, 5.69, 19.234], [0.068, 0.5, 17.684], [4.802, 2.37, 19.745], [4.683, 0.574, 22.99], [9.936, 4.075, 22.996], [1.014, 2.281, 17.861], [2.182, 2.317, 19.689], [0.905, 7.575, 21.603], [6.157, 7.577, 21.606], [3.693, 4.073, 19.338], [4.683, 4.075, 22.99], [5.83, 5.825, 23.418], [10.101, 5.825, 19.46], [6.559, 9.389, 17.822], [7.78, 7.803, 17.629], [7.27, 2.327, 21.896], [3.388, 2.324, 23.36], [3.39, 5.827, 23.361], [0.583, 5.824, 23.416], [9.936, 7.575, 22.996], [2.604, 1.077, 17.504], [8.934, 7.59, 19.272], [3.432, 7.571, 21.405], [5.158, 0.426, 18.155], [10.138, 9.242, 19.46], [8.681, 4.074, 21.413], [7.271, 5.826, 21.898], [5.83, 9.328, 23.418], [3.524, 0.743, 19.266], [7.722, 0.652, 17.889], [1.673, 7.249, 14.391], [1.788, 9.098, 15.853], [2.76, 1.116, 10.752], [1.446, 3.076, 15.696], [3.878, 8.668, 11.837], [2.289, 4.149, 17.788], [6.35, 0.541, 12.178], [6.253, 6.048, 17.681], [4.881, 3.418, 17.451], [7.824, 5.346, 15.918], [3.712, 10.521, 15.564], [8.882, 7.302, 15.742], [7.763, 9.535, 13.544], [6.084, 5.441, 14.39], [9.868, 3.532, 12.096]]}, "run_times": ["melt and quench of 2 cells with the learned potential PET-MAD, 64 runs (159 atoms): 2,047 to 5,089 s each on 4 vCPUs (AMD EPYC, Intel Xeon).", "r²SCAN relaxation, 128 runs (159 atoms): 94 to 1,174 s each on 16 vCPUs (AMD EPYC, Intel Xeon).", "HSE06 single point, 4 runs (159 atoms): 416 to 817 s each on 16 vCPUs (AMD EPYC, Intel Xeon)."]}